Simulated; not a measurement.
{"formula": "WSe2", "space_group": "R3m", "property": "point defect", "of": {"defect": "interstitial Se"}, "method": {"name": "HSE06 supercell at one k-point, with the atoms held where r²SCAN+rVV10 left them after a search in PBEsol, and corrected for its size", "program": "VASP 6.6.1, with our DFT code for the band gap and the permittivities, and pydefect 0.10.1 for the correction"}, "notes": ["Charges from +4 to −2 were calculated, in a supercell of 48 atoms whose images lie 10.1 Å apart. There, at one mean-value k-point, away from Γ, VASP relaxed 32 defect structures with PBEsol, and then, with r²SCAN+rVV10, the best at each charge that the defect held. A relaxation stops, often at its first step in the second functional, once it is predicted to gain under 4 meV more in the first or 8 meV in the second, and that gain is counted. One that runs out of steps may have up to 50 meV left. The size correction (after Kumagai and Oba) uses a static permittivity of 6.3 to 14.6 by axis.", "Only its likeliest places were calculated, so a lower one may have been missed. Only the nearest neighbours are listed, so longer bonds may be left out.", "The remaining notes are on the crystal's structure and ground state.", "The gap in r²SCAN+rVV10 is typically 20 to 30% too narrow, by our tests.", "With spin–orbit coupling a gap in r²SCAN+rVV10 is usually too narrow, so it needn't be nearer the real one than the gap without."], "values": {"host_band_gap_eV": 1.54, "stable_charges": [0], "transition_levels": []}, "structure": {"cell": {"a": 3.302, "c": 19.741}, "sites": [["W", "3a", 0, 0, 0], ["Se", "3a", 0, 0, 0.2491], ["Se", "3a", 0, 0, 0.4177]], "relaxed_in": "r²SCAN+rVV10", "starting_structure": "a calculated one from the Alexandria database"}, "ground_state": {"method": "r²SCAN+rVV10", "program": "our DFT code", "energy_above_hull_meV_per_atom": 0, "magnetic_order": "none"}, "notes_on_the_results": {"notes": ["VASP then ran HSE06 on three of the defect's structures and on the perfect cell, with the atoms held. Those are the states that were stable in r²SCAN or might become so, and the hybrid hasn't tested any other charge. The valence-band top is the perfect cell's highest level, moved by r²SCAN's step from its k-point to the true top, and the gap of 1.5 eV is HSE06's by our DFT code. These values leave out spin–orbit coupling, which narrows the ground state's gap by 0.15 eV.", "The defect is neutral at every Fermi level, with no level found in the gap. No positive state was found to be stable in the gap (though the crossing (+1/0) lies only 0.03 eV inside the valence band). No negative state was found to be stable in the gap (though the crossing (0/−2) lies only 0.38 eV inside the conduction band).", "Counting from the valence-band top, the study from r²SCAN+rVV10's energies, in the same gap, has no level in the gap.", "At a charge of 0, it has 2 Se at 2.30 Å."], "on_the_method": {"known_error": "This sort of defect wasn't checked systematically, but donors' levels deeper than 0.1 eV were 0.3 eV from measured ones on average, and anion vacancies' 0.5 eV."}}, "run_times": {"this_property": ["Our DFT code, r²SCAN single point, 2 runs (3 atoms): 5 s (196 k-points) and 8 s (722 k-points) on 4 vCPUs (AMD EPYC).", "Our DFT code, r²SCAN single point with band energies, 4 runs (3 atoms): from 5 s (196 k-points, bands at 26 k-points) to 8 s (196 k-points, bands at 112 k-points) on 4 vCPUs (AMD EPYC), summing to 24 s.", "Our DFT code, HSE06 single point with band energies (3 atoms, 256 k-points, bands at 4 k-points): 21 s on 16 vCPUs (AMD EPYC).", "Our DFT code, r²SCAN DFPT Γ-point phonons, permittivity and Born charges with their ground state (3 atoms, 256 k-points, further k-points of its own for the field's response): 15 s on 4 vCPUs (AMD EPYC).", "pydefect, finite-size charge corrections, 33 runs: 2 to 4 s each on 4 vCPUs, summing to 72 s.", "Its runs, timed or not, include those on the perfect crystal, and the semilocal search for the defect's structures."]}}